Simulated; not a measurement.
{"formula": "MgZn4Ga2", "space_group": "P-1", "property": "relaxed structure and formation energy", "method": {"name": "r²SCAN", "program": "dft", "known_error": "On alloys and other crystals with few anions or none in our tests, it missed measured formation enthalpies by 0.05 eV per atom and volumes by 1.5% on average. Its competing phases and elements may have used any of our builds. Put on one zero, their energies agreed within 0.13 meV per atom in nine of ten, but about one magnetic run in fifty ended in another state."}, "notes": ["The hull is built from a list of measured and predicted phases of these elements, in the same method. Most of those were relaxed by a learned potential and then loosely by DFT, which in a few left the potential's cell as it was.", "The states at the Fermi level are averaged over about 0.1 eV.", "A label such as Zn1 counts that element's sites, in the structure's order.", "The formation energy is relative to hcp Mg, hcp Zn and α-Ga.", "Our list of phases has no other structure of this formula, so none was compared."], "structure": {"cell": {"a": 3.871, "b": 4.564, "c": 7.132, "alpha": 90.21, "beta": 90.93, "gamma": 65.82}, "sites": [["Mg", "1a", 0, 0, 0], ["Zn", "2i", 0.1415, 0.7136, 0.4378], ["Zn", "2i", 0.4264, 0.1367, 0.3129], ["Ga", "2i", 0.295, 0.4363, 0.816]], "relaxed_in": "r²SCAN", "before_relaxation": {"source": "a calculated one from the Alexandria database", "space_group": "P-1", "cell": {"a": 3.979, "b": 4.804, "c": 6.665, "alpha": 85.3, "beta": 89.12, "gamma": 67.43}, "sites": [["Mg", "1a", 0, 0, 0], ["Zn", "2i", 0.1366, 0.7209, 0.4319], ["Zn", "2i", 0.4246, 0.1481, 0.3046], ["Ga", "2i", 0.2919, 0.427, 0.8367]]}}, "values": {"formation_energy_eV_per_atom": -0.003, "energy_above_hull_meV_per_atom": 73, "cohesive_energy_eV_per_atom": 1.9, "band_gap_eV": 0.0, "states_at_fermi_level_per_eV_per_atom": 0.24, "unenhanced_sommerfeld_coefficient_mJ_per_K2_per_mol_of_atoms": 0.57, "density_g_per_cm3": 6.14, "volume_Å3_per_atom": 16.42, "magnetic_order": "none", "dimensions_of_bonding": 3, "is_polar": false, "nearest_neighbours_Å": {"Zn–Zn": 2.55, "Zn–Ga": 2.56, "Mg–Ga": 2.69}, "neighbours": {"Mg": "6 Ga (2 at 2.69, 2 at 2.93 and 2 at 2.99 Å) and 4 Zn (2 at 2.97 and 2 at 3.05 Å)", "Zn1": "8 Zn at 2.55 to 2.79 Å and 3 Ga (1 at 2.72, 1 at 2.73 and 1 at 2.93 Å)", "Zn2": "3 Ga (1 at 2.56, 1 at 2.75 and 1 at 2.81 Å), 6 Zn at 2.56 to 2.90 Å and 2 Mg at 2.97 and 3.05 Å", "Ga": "6 Zn at 2.56 to 2.93 Å, 3 Mg (1 at 2.69, 1 at 2.93 and 1 at 2.99 Å) and 1 Ga at 3.22 Å"}, "shortest_distances_of_other_pairs_Å": {"Mg–Mg": 3.87}, "lowest_mixture_of_other_formulas": [{"formula": "Mg2Zn11", "space_group": "Pm-3", "share_of_atoms": 0.675, "formation_energy_eV_per_atom": -0.084, "structure_is_from": "the Materials Project"}, {"formula": "Ga", "share_of_atoms": 0.188}, {"formula": "Mg2Ga5", "space_group": "I4/mmm", "share_of_atoms": 0.136, "formation_energy_eV_per_atom": -0.137, "structure_is_from": "the Materials Project"}], "energy_above_that_mixture_meV_per_atom": 73}, "notes_on_the_results": {"notes": ["DFT reaches this structure both by itself and after a learned potential has taken the relaxation's first steps. No distortion of lower symmetry was looked for, except any that an order of spins or orbitals brings, so the crystal may be unstable against one.", "No lower state came from starting with parallel spins."]}, "run_times": {"relaxation_and_ground_state": ["The learned potential PET-MAD, first guess at the structure, which DFT may not use (7 atoms): 11 s on 4 vCPUs (AMD EPYC).", "r²SCAN single point, 3 runs (7 atoms): from 14 s (90 k-points, spin-polarised) to 15 s (80 k-points, spin-polarised) on 4 vCPUs (AMD EPYC), summing to 43 s.", "r²SCAN single point, 3 runs (7 atoms): from 9 s (288 k-points, spin-polarised, light settings) to 15 s (858 k-points) on 16 vCPUs (AMD EPYC), summing to 36 s.", "r²SCAN relaxation, 4 runs (7 atoms): from 9 s (140 k-points, 6 steps) to 36 s (858 k-points, 8 steps) on 16 vCPUs (AMD EPYC), summing to 76 s.", "r²SCAN single point with band energies (7 atoms, 420 k-points, bands at 986 k-points): 17 s on 16 vCPUs (AMD EPYC).", "Together these used 38 vCPU-minutes."]}}